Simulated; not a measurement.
{"subject": "Segregation of Al to the coincidence interface of Rh(111) with Ti(0001)", "series": ["Guests at the coincidence interface of Rh(111) with Ti(0001), in which the guest changes", "Al at the interfaces of Rh (fcc), in which the other material or the faces that meet changes"], "method": "Plane-wave PAW r²SCAN, at a cutoff of 450 eV, with no spin–orbit coupling, zero-point energy or entropy. The periodic cell has 148 sites and one guest for every 1.00 nm² of the interface, 10.7 Å from its images. Its size is fixed, and its second interface, whose atoms are held, is 13.2 Å away across the Rh. The learned potential PET-MAD proposed forms at the interface from 27 starts. r²SCAN relaxed 7 of those forms, mostly the likeliest to be lowest. The perfect crystal, in a cell of 108 sites, was searched likewise. The starts had the guest both on sites and in holes, and an atom that it replaces goes to the perfect crystal. A guest beside a vacancy wasn't tried, and a large one may lie lower there. Nor was it tried on the sites of the Ti or inside that, where it may lie lower. Relaxations ran to 0.015 eV/Å, looser than the program's default, on 4 k-points with a Gaussian smearing of 0.25 eV. Each energy is a single point on 25 k-points, at a smearing of 0.15 eV, with a search for lower electronic states, extrapolated to no smearing. In those the program solves a few k-points and interpolates to the rest, which isn't its default, and the search's trials take a coarser mesh. The other cells' meshes are about as dense. The other methods are such single points on r²SCAN's lowest structures, scaled to their own volume of Rh: PBEsol (360 eV, lengths × 0.9943) and RPBE (360 eV, lengths × 1.0142). Neighbours are an element's atoms up to 1.25 times as far as its nearest. A Bader charge is left out where the program warned that the basins are ill-defined. A segregation energy is a form's energy less that of the guest's lowest form in the perfect crystal, so a negative one means that the interface binds it. Whether the guest would dissolve or precipitate isn't tested.", "known_errors": "In our tests on 6 cases at interfaces, twice the area moved the lowest segregation energy by 0.04 eV on average (8% of the mean size, and at most 0.11 eV), and the change in the work of separation by 0.07 eV on average (8% of the mean size, and at most 0.18 eV). Harder searches on other potentials found a form over 0.05 eV lower, in the bulk or at the interface, in none of 20 random cases, and on the faces in 4 of 20. None of those tests had a compound wire or SiO2. ", "lab_check": "Too few measurements could be compared to pass or fail our segregation energies at interfaces. Against the only one, a loosely measured enthalpy at Al's interface with Al₂O₃, r²SCAN bound the guest too weakly, by 57% of the measured size.", "clean_interface": {"method": "r²SCAN", "surface_cells_of_wire_and_partner": [16, 13], "angle_between_their_shortest_lattice_vectors_deg": 13.9, "wire_strain_percent": 0, "partner_principal_strains_percent": [1.6, 1.6], "wire_thickness_A": 13.2, "partner_thickness_A": 9.0, "wire_atoms_in_a_full_layer": 16, "wire_atoms_added_at_the_interface": 0, "wires_outer_layers": [{"atoms": 16, "spacing_from_the_partners_first_layer_A": 2.08}], "pairs_across_the_interface": {"Rh-Ti": {"shortest_A": 2.28, "within_3.62_A": {"pairs_per_nm2": 54.0, "mean_A": 2.86}}}, "work_of_separation_J_m2": 5.47, "work_of_parting_one_layer_within_the_wire_J_m2": 3.25, "found_by": "learned potentials' searches over translations and the number of the wire's atoms, with the lowest forms relaxed in r²SCAN. The orientation and termination were chosen, and the interface was kept sharp."}, "in_the_perfect_crystal": [{"form": "in place of Rh", "r²SCAN": {"site_without_the_guest": {"neighbours": "12 Rh at a mean 2.69 Å", "Voronoi_volume_A3": 13.7}, "guest_to_neighbours_A": {"Rh": [2.68, 2.68, 2.68, 2.68, 2.68, 2.68, 2.68, 2.68, 2.68, 2.68, 2.68, 2.68]}, "guest_Voronoi_volume_A3": 13.6, "largest_move_of_the_host_A": 0.01, "guest_Bader_charge_e": 2.13, "guest_Hirshfeld_moment_muB": 0.0}, "PBEsol": {"guest_Hirshfeld_moment_muB": 0.0}, "RPBE": {"guest_Hirshfeld_moment_muB": 0.0}}], "at_the_interface": [{"form": "in place of Rh, 3.3 Å from the plane", "such_places_per_nm2": 3.0, "r²SCAN": {"site_without_the_guest": {"neighbours": "12 Rh at a mean 2.71 Å", "Voronoi_volume_A3": 14.0}, "guest_to_neighbours_A": {"Rh": [2.65, 2.67, 2.68, 2.68, 2.69, 2.7, 2.7, 2.71, 2.72, 2.72, 2.76, 2.8]}, "guest_Voronoi_volume_A3": 14.0, "largest_move_of_the_host_A": 0.03, "guest_Bader_charge_e": 2.01, "guest_Hirshfeld_moment_muB": 0.0, "segregation_energy_eV": 0.03}, "PBEsol": {"guest_Hirshfeld_moment_muB": 0.0}, "RPBE": {"guest_Hirshfeld_moment_muB": 0.0}}, {"form": "in place of Rh, 3.3 Å from the plane", "such_places_per_nm2": 3.0, "r²SCAN": {"site_without_the_guest": {"neighbours": "12 Rh at a mean 2.71 Å", "Voronoi_volume_A3": 14.0}, "guest_to_neighbours_A": {"Rh": [2.66, 2.67, 2.67, 2.68, 2.68, 2.68, 2.69, 2.7, 2.7, 2.71, 2.78, 2.8]}, "guest_Voronoi_volume_A3": 13.9, "largest_move_of_the_host_A": 0.03, "guest_Bader_charge_e": 2.02, "guest_Hirshfeld_moment_muB": 0.0, "segregation_energy_eV": 0.04}}, {"form": "in place of Rh, 3.3 Å from the plane", "such_places_per_nm2": 3.0, "r²SCAN": {"site_without_the_guest": {"neighbours": "12 Rh at a mean 2.70 Å", "Voronoi_volume_A3": 13.9}, "guest_to_neighbours_A": {"Rh": [2.63, 2.63, 2.63, 2.68, 2.68, 2.69, 2.69, 2.7, 2.71, 2.74, 2.78, 2.81]}, "guest_Voronoi_volume_A3": 13.8, "largest_move_of_the_host_A": 0.06, "guest_Bader_charge_e": 2.04, "guest_Hirshfeld_moment_muB": 0.0, "segregation_energy_eV": 0.05}}, {"form": "in place of Rh, 3.3 Å from the plane", "such_places_per_nm2": 3.0, "r²SCAN": {"site_without_the_guest": {"neighbours": "12 Rh at a mean 2.71 Å", "Voronoi_volume_A3": 14.0}, "guest_to_neighbours_A": {"Rh": [2.65, 2.67, 2.68, 2.68, 2.69, 2.69, 2.71, 2.73, 2.73, 2.73, 2.74, 2.77]}, "guest_Voronoi_volume_A3": 14.0, "largest_move_of_the_host_A": 0.03, "guest_Bader_charge_e": 2.01, "guest_Hirshfeld_moment_muB": 0.0, "segregation_energy_eV": 0.07}}, {"form": "in place of Rh, 3.3 Å from the plane", "such_places_per_nm2": 3.0, "r²SCAN": {"site_without_the_guest": {"neighbours": "12 Rh at a mean 2.70 Å", "Voronoi_volume_A3": 13.9}, "guest_to_neighbours_A": {"Rh": [2.65, 2.67, 2.67, 2.67, 2.68, 2.69, 2.69, 2.69, 2.7, 2.72, 2.76, 2.77]}, "guest_Voronoi_volume_A3": 13.8, "largest_move_of_the_host_A": 0.05, "guest_Bader_charge_e": 2.04, "guest_Hirshfeld_moment_muB": 0.0, "segregation_energy_eV": 0.08}}, {"form": "in place of Rh, 3.4 Å from the plane (the tightest site)", "such_places_per_nm2": 1.0, "r²SCAN": {"site_without_the_guest": {"neighbours": "12 Rh at a mean 2.69 Å", "Voronoi_volume_A3": 13.7}, "guest_to_neighbours_A": {"Rh": [2.63, 2.63, 2.63, 2.68, 2.68, 2.68, 2.68, 2.69, 2.69, 2.73, 2.73, 2.73]}, "guest_Voronoi_volume_A3": 13.6, "largest_move_of_the_host_A": 0.03, "guest_Bader_charge_e": 2.07, "guest_Hirshfeld_moment_muB": 0.0, "segregation_energy_eV": 0.11}}, {"form": "in place of Rh, 1.0 Å from the plane (the roomiest site)", "such_places_per_nm2": 3.0, "r²SCAN": {"site_without_the_guest": {"neighbours": "3 Ti at a mean 2.71 Å and 9 Rh at a mean 2.72 Å", "Voronoi_volume_A3": 14.1}, "guest_off_that_site_A": 0.32, "guest_to_neighbours_A": {"Rh": [2.51, 2.54, 2.58, 2.59, 2.62, 2.7, 2.72, 2.74, 2.78], "Ti": [2.75, 2.96, 3.35]}, "guest_Voronoi_volume_A3": 14.0, "largest_move_of_the_host_A": 0.09, "guest_Hirshfeld_moment_muB": 0.0, "segregation_energy_eV": 0.93}}], "lowest_form": {"segregation_energy_eV": {"r²SCAN": 0.03, "PBEsol": -0.03, "RPBE": 0.0}, "agreement": "In r²SCAN, PBEsol and RPBE the value is within 0.05 eV of zero."}, "cohesion": {"method": "The cell is parted between its two materials by 13 Å of vacuum, with a dipole correction, and relaxed. The change in the work of separation is the guest's energy on the faces less that in its lowest form at the interface (Rice and Wang's measure), so a positive one strengthens it and a negative one embrittles it. This is ideal brittle parting, with no plasticity, and it matters only as far as the guest gathers there. r²SCAN relaxed 7 of the potential's forms on the faces. The two materials stay joined at the cell's second interface.", "lab_check": "This sort missed its lab check, of the sign of a guest's effect on adhesion. With the guest in the lowest form that counted on either face, r²SCAN (in some cases r²SCAN+rVV10) had the right sign in 12 of 13 cases where it lowers a measured adhesion, and in 6 of 11 where it raises one (3 of 11 before we found values on oxides' faces unsound, and stopped counting them). With the guest kept on the wire's face those were 9 of 13 and 9 of 11. Most of the measurements are loose, and a bare face can be far more reactive than a real one.", "doubts": ["Some of these results are doubtful; see the notes after them."], "with_the_guest_on_the_face_of_the_wire": {"form": "in place of Rh, in the outermost plane of the face of Rh", "r²SCAN": {"site_without_the_guest": {"neighbours": "9 Rh at a mean 2.68 Å"}, "guest_to_neighbours_A": {"Rh": [2.65, 2.65, 2.66, 2.69, 2.69, 2.69, 2.69, 2.7, 2.7]}, "largest_move_of_the_host_A": 0.02, "guest_Bader_charge_e": 1.74, "guest_Hirshfeld_moment_muB": 0.01, "change_in_work_function_eV": -0.03, "segregation_energy_eV": -0.3}, "PBEsol": {"guest_Hirshfeld_moment_muB": 0.0}, "RPBE": {"guest_Hirshfeld_moment_muB": 0.0}, "change_in_work_of_separation_eV_per_guest": {"r²SCAN": -0.33, "PBEsol": -0.36, "RPBE": -0.21}}, "with_the_guest_on_the_face_of_the_other_material": {"form": "added, 1.8 Å beyond the outermost plane of the face of Ti", "r²SCAN": {"guest_to_neighbours_A": {"Ti": [2.43, 2.99, 3.01]}, "largest_move_of_the_host_A": 0.52, "guest_Hirshfeld_moment_muB": 0.22, "change_in_work_function_eV": 0.11}, "PBEsol": {"guest_Hirshfeld_moment_muB": 0.01}, "RPBE": {"guest_Hirshfeld_moment_muB": 0.09}}, "notes_on_the_results": {"doubts": ["In r²SCAN, PBEsol and RPBE, on the faces, the cell without the guest is magnetic, and the guest can change its moments.", "The clean Rh parts more easily within itself, so this isn't where the joint would break, and its own atoms may also gain by staying on the other face."]}}, "structure": {"about": "The lowest form at the interface, relaxed in r²SCAN, in Å, from the guest outwards. The interface is normal to z.", "cell": [[10.749, 0.0, 0.0], [-5.375, 9.309, 0.0], [-5.375, 3.103, 22.149]], "atoms": "Al 0.00 0.00 0.00; Rh -1.30 2.30 -0.03; Rh -2.67 -0.05 -0.05; Rh 1.35 -2.31 -0.03; Rh 2.68 0.02 -0.06; Rh -1.30 0.76 -2.22; Rh 0.02 -1.55 -2.21; Rh -1.32 -2.36 -0.03; Rh 1.31 -0.71 2.26; Rh 1.36 0.78 -2.22; Rh 1.39 2.34 -0.03; Rh 0.04 1.58 2.27; Rh -1.40 -0.86 2.27; Rh -2.59 1.46 2.23; Rh -2.65 -1.57 -2.22; Rh 0.03 3.09 -2.23; Rh 2.70 -1.55 -2.22; Rh 0.03 -3.11 2.29; Rh 2.74 1.62 2.22; Ti -0.70 0.26 4.29; Rh -3.96 2.33 -0.06; Rh 4.02 -0.68 2.15; Rh 2.69 -3.01 2.27; Rh -3.98 0.77 -2.24; Rh -2.64 3.10 -2.23; Rh 4.03 -2.30 -0.05; Rh 0.05 -4.64 -0.03; Rh 0.02 4.65 -0.03; Rh -1.29 3.84 2.27; Rh -1.30 -3.89 -2.22; Rh -1.29 -0.79 -4.41; Rh 1.37 -3.87 -2.22; Rh 0.04 1.54 -4.42; Rh 1.34 3.87 2.27; Rh 1.38 -0.78 -4.41; Rh 2.73 3.09 -2.23; Rh -4.08 -0.86 2.15; Rh 4.05 0.78 -2.24; Rh -2.70 -3.19 2.27; Ti 2.10 0.84 4.33; Ti 1.32 -2.00 4.33; Ti -1.55 -2.57 4.33; Rh -5.35 -0.01 -0.09; Ti 0.04 3.09 4.37; Rh 2.71 -4.63 -0.02; Rh -2.65 1.54 -4.42; Rh 0.03 -3.12 -4.43; Rh 2.73 1.57 -4.42; Ti -3.57 -0.36 4.31; Ti -2.93 2.45 4.31; Rh -5.25 1.52 2.12; Rh -3.91 3.87 2.25; Rh -3.99 -0.79 -4.40; Rh -1.31 3.86 -4.42; Rh -2.66 -3.11 -4.41; Rh 4.05 -0.78 -4.40; Rh 1.37 3.88 -4.42; Rh 2.71 -3.12 -4.41; Rh 4.06 -3.88 -2.22; Rh 5.40 -1.56 -2.23; Ti 4.24 -1.35 4.31; Rh 5.31 -3.12 2.22; Rh -5.33 3.10 -2.22; Rh 0.05 0.01 -6.61; Ti -0.34 -1.42 6.58; Ti 0.48 1.42 6.63; Ti -2.02 5.16 4.29; Rh -6.66 2.33 -0.06; Ti -2.38 0.72 6.60; Rh -5.34 1.55 -4.40; Rh -2.62 -0.03 -6.58; Ti 2.56 -0.73 6.58; Rh -3.99 3.87 -4.41; Rh -1.29 2.31 -6.61; Rh 2.73 0.03 -6.59; Rh -1.32 -2.34 -6.62; Rh 1.37 -2.32 -6.62; Rh 6.75 -2.37 -0.05; Rh 1.38 2.35 -6.61; Ti -5.90 1.69 4.30; Rh 5.39 -3.12 -4.41; Ti -3.27 -2.13 6.58; Ti -1.62 3.56 6.62; Ti 1.71 -3.62 6.58; Rh -6.59 3.84 2.25; Ti 1.28 4.31 6.62; Rh -3.97 2.29 -6.58; Ti -5.00 4.55 4.32; Rh 4.03 -2.35 -6.58; Rh 0.05 -4.66 -6.61; Rh 4.07 2.36 -6.58; Rh 6.75 -3.90 -2.22; Ti 6.35 -3.31 4.31; Ti -5.33 0.00 6.55; Ti -4.52 2.83 6.57; Rh 5.41 -0.01 -6.55; Ti 4.58 -2.92 6.60; Rh 2.72 -4.68 -6.62; Rh -6.68 3.89 -4.41; Ti -0.77 0.26 8.94; Rh -1.26 0.69 -8.90; Rh 0.02 -1.59 -8.91; Rh 1.46 0.84 -8.90; Ti 2.15 0.91 8.91; Ti 1.31 -1.93 8.93; Rh -8.01 4.64 -0.02; Rh 2.66 -1.48 -8.86; Rh -2.69 -1.65 -8.86; Ti -1.62 -2.60 8.93; Rh 0.04 3.10 -8.93; Ti 0.04 3.10 8.96; Ti -3.66 -0.46 8.89; Rh -3.97 0.67 -8.78; Ti -2.91 2.37 8.91; Rh 6.71 -2.34 -6.58; Rh 5.39 -4.67 -6.61; Rh 4.14 0.85 -8.78; Rh -2.63 3.00 -8.90; Ti -7.88 3.86 4.29; Rh -1.27 -3.88 -8.91; Rh 1.36 -3.86 -8.91; Rh 2.77 3.18 -8.90; Ti 4.18 -1.23 8.89; Ti -7.43 2.18 6.61; Rh 5.31 -1.53 -8.78; Rh 3.97 -3.89 -8.90; Ti -4.50 -3.30 8.91; Ti -2.02 5.22 8.94; Ti -6.60 5.01 6.58; Ti -5.77 1.67 8.89; Rh -5.24 3.11 -8.86; Ti 0.79 -0.28 -10.93; Ti -4.95 4.51 8.93; Ti -2.02 -0.85 -10.95; Ti -1.23 1.99 -10.96; Ti 1.63 2.55 -10.96; Rh 8.07 -4.65 -6.61; Ti 0.04 -3.11 -11.01; Ti 3.66 0.35 -10.94; Ti 3.02 -2.46 -10.95; Rh 6.66 -3.85 -8.90; Ti -4.15 1.34 -10.94; Ti 2.11 -5.17 -10.93; Ti -7.85 3.82 8.94; Ti 5.98 -1.70 -10.94; Ti 5.09 -4.56 -10.96; Ti 7.96 -3.87 -10.93; Ti 9.85 -6.02 -10.95"}, "run_times": ["relaxations with the learned potential PET-MAD, which propose the guest's sites, 3 runs (108 to 148 atoms): 85 to 267 s each on 16 vCPUs (AMD EPYC, Intel Xeon).", "r²SCAN relaxation, 12 runs (108 to 148 atoms): 100 to 1,815 s each on 8 vCPUs (AMD EPYC, Intel Xeon).", "r²SCAN single point, with a search for lower electronic states, in the DFT code, 2 runs (108 to 148 atoms): 33 to 48 s each on one H200.", "r²SCAN single point, with a search for lower electronic states, in the DFT code, 9 runs (108 to 148 atoms): 384 to 3,541 s each on 16 vCPUs (AMD EPYC, Intel Xeon).", "PBEsol stresses of the perfect crystal, for its lattice, in the DFT code (1 atoms): 6 s on 16 vCPUs (AMD EPYC).", "PBEsol single point, with a search for lower electronic states, in the DFT code, 2 runs (108 atoms): 144 to 187 s each on 8 vCPUs (AMD EPYC).", "RPBE stresses of the perfect crystal, for its lattice, in the DFT code (1 atoms): 5 s on 16 vCPUs (AMD EPYC).", "RPBE single point, with a search for lower electronic states, in the DFT code, 2 runs (108 atoms): 247 to 301 s each on 8 vCPUs (AMD EPYC).", "PBEsol single point, with a search for lower electronic states, in the DFT code, 5 runs (148 to 149 atoms): 38 to 54 s each on one H100.", "PBEsol single point, with a search for lower electronic states, in the DFT code (148 atoms): 2,052 s on 16 vCPUs (Intel Xeon).", "RPBE single point, with a search for lower electronic states, in the DFT code, 5 runs (148 to 149 atoms): 35 to 44 s each on one H100.", "RPBE single point, with a search for lower electronic states, in the DFT code (148 atoms): 854 s on 16 vCPUs (AMD EPYC).", "r²SCAN relaxation (148 atoms): 29 s on one H200.", "r²SCAN relaxation, 13 runs (148 to 149 atoms): 39 to 100 s each on one H100.", "r²SCAN single point, with a search for lower electronic states, in the DFT code, 3 runs (148 to 149 atoms): 57 to 241 s each on one H100."]}